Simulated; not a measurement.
{"formula": "Y2NiRuO6", "space_group": "P2_1/c", "property": "lattice thermal conductivity", "of": {"temperature_K": 300}, "method": {"name": "the phonons' Boltzmann equation with three-phonon, four-phonon and isotope scattering but none by spins, and wave-like tunnelling between branches, on forces from r²SCAN+U", "program": "The DFT code, phono3py 4.13 and FourPhonon 1.3, with our own scripts for the force constants", "known_error": "In our test of r²SCAN near 300 K on 44 crystals that are bonded in three dimensions, it lay typically 13% above single crystals' measured values and 50% above polycrystals', and one in ten was off by a factor of 2. None of those was a metal or a magnet, or held hydrogen."}, "notes": ["The crystal is taken as perfectly ordered, and any mixing of its elements on one kind of site, as in a solid solution, would usually lower the conductivity, and greatly if their masses differ widely.", "The conductivity is a mean over directions, for the perfect lattice as it is at 0 K, whether or not that survives to this temperature.", "The force constants were fitted to the forces in 70 randomly displaced supercells, with Born charges found by perturbation theory with PBEsol+U, on the crystal as relaxed in that, with a U of 6.2 eV on Ni and 3.5 eV on Ru.", "The forces are those of the ferrimagnetic state that was calculated, at 0 K. Heat that the spins carry is left out, and so is their scattering of phonons. That scattering would lower the lattice's part, above all where the spins are disordered. In our test at 300 K, MnF₂, MnO and MnTe, and NiO and Fe₂O₃ with a U, came out at 0.7 to 1.4 times their measured conductivities, but Cr₂O₃ at 3.4 times.", "The strongest bonds set the cubic forces' share, which says little of a loosely held atom.", "The carriers' medians are weighted by the heat that each mode carries, and that of the free path needn't be the product of the other two. These medians follow whichever modes still carry the heat, so more scattering can raise them.", "Branches are counted from the lowest at each wavevector.", "The phonons' mesh has 315 wavevectors, and a listed mode's share of the heat is that of all its equivalent wavevectors together. The modes nearest Γ also stand for the longer waves that the mesh misses, so their shares, and those of the lowest frequencies, depend on the mesh.", "Tunnelling between branches is in the conductivity, and is left out of the shares of the heat and of the medians.", "An element's sites are numbered in the order in which the structure lists them.", "The heat capacity and the diffusivity too are the vibrations' alone.", "Wavevectors q are in the reciprocal axes of the conventional cell.", "The remaining notes are on the crystal's structure and ground state.", "r²SCAN+U can choose the wrong magnetic order, or give one to a crystal that really has none."], "caution": "The crystal's structure or ground state is in some doubt; see the notes after the results.", "structure": {"cell": {"a": 5.251, "b": 5.737, "c": 9.182, "beta": 125.24}, "sites": [["Y", "4e", 0.2216, 0.0795, 0.7495], ["Ni", "2a", 0, 0, 0], ["Ru", "2d", 0.5, 0, 0.5], ["O", "4e", 0.1286, 0.1899, 0.443], ["O", "4e", 0.2591, 0.6949, 0.4392], ["O", "4e", 0.3779, 0.0429, 0.2562]], "relaxed_in": "r²SCAN+U (U = 2.4 eV on Ni)", "starting_structure": "a calculated one from the Materials Project"}, "values": {"conductivity_W_per_m_K": 6.5, "conductivity_by_axis_W_per_m_K": {"a": 5.9, "b": 7.0, "c": 6.3}, "principal_conductivities_W_per_m_K": [5.9, 6.7, 7.0], "isotopically_pure_conductivity_W_per_m_K": 6.5, "conductivity_in_100_nm_grains_W_per_m_K": 4.3, "conductivity_by_axis_within_one_100_nm_grain_W_per_m_K": {"a": 3.9, "b": 4.5, "c": 4.3}, "frequency_below_which_heat_is_carried_in_100_nm_grains_cm-1": {"50%": 84, "90%": 253}, "percent_of_heat_by_the_lowest_three_branches_in_100_nm_grains": 61, "lattice_thermal_diffusivity_mm2_per_s": 2.3, "isochoric_heat_capacity_MJ_per_m3_K": 2.89, "heat_carriers": {"median_free_path_nm": 47, "median_speed_km_per_s": 3.2, "median_lifetime_ps": 11, "percent_of_heat_capacity_that_carries_half_the_heat": 0.51}, "frequency_below_which_heat_is_carried_cm-1": {"50%": 64, "90%": 204}, "percent_of_heat_by_frequency_cm-1": {"0 to 50": 23, "50 to 100": 52, "100 to 150": 8, "150 to 200": 7, "200 to 250": 4, "250 to 300": 2, "over 300": 5}, "percent_of_heat_by_branch": {"1": 24, "2": 22, "3": 28, "4": 3, "5": 1, "6": 1, "7 to 60": 20}, "modes_that_carry_the_most_heat": [{"branch": 3, "at": "q = (0, 1/7, 0)", "equivalent_wavevectors": 2, "frequency_cm-1": 58, "speed_km_per_s": 6.8, "lifetime_ps": 35, "percent_of_heat": 6.1}, {"branch": 3, "at": "q = (1/9, 0, −1/45)", "equivalent_wavevectors": 2, "frequency_cm-1": 51, "speed_km_per_s": 6.1, "lifetime_ps": 42, "percent_of_heat": 5.2}, {"branch": 3, "at": "q = (1/9, 0, −2/9)", "equivalent_wavevectors": 2, "frequency_cm-1": 54, "speed_km_per_s": 6.2, "lifetime_ps": 24, "percent_of_heat": 3.2}, {"branch": 3, "at": "q = (1/9, 1/7, −1/45)", "equivalent_wavevectors": 4, "frequency_cm-1": 79, "speed_km_per_s": 6.5, "lifetime_ps": 12, "percent_of_heat": 3.0}, {"branch": 3, "at": "q = (0, 1/7, 1/5)", "equivalent_wavevectors": 4, "frequency_cm-1": 84, "speed_km_per_s": 6.4, "lifetime_ps": 11, "percent_of_heat": 2.8}, {"branch": 3, "at": "q = (0, 0, 1/5)", "equivalent_wavevectors": 2, "frequency_cm-1": 58, "speed_km_per_s": 6.2, "lifetime_ps": 20, "percent_of_heat": 2.7}, {"branch": 2, "at": "q = (0, 1/7, 0)", "equivalent_wavevectors": 2, "frequency_cm-1": 33, "speed_km_per_s": 3.9, "lifetime_ps": 41, "percent_of_heat": 2.3}, {"branch": 1, "at": "q = (0, 0, 1/5)", "equivalent_wavevectors": 2, "frequency_cm-1": 31, "speed_km_per_s": 3.4, "lifetime_ps": 51, "percent_of_heat": 2.1}], "heat_capacity_weighted_anharmonic_linewidth_percent_of_frequency": 1.9, "cubic_forces_at_classical_thermal_displacements_percent_of_harmonic": 16, "four_phonon_percent_of_heat_carrying_phonons_scattering": 5, "tunnelling_percent_of_conductivity": 8}, "ground_state": {"method": "r²SCAN+U", "program": "dft", "energy_above_hull_meV_per_atom": 12, "magnetic_order": "ferrimagnetic"}, "notes_on_the_results": {"notes": ["The direction of the lowest principal value lies 10° from a.", "The conductivity would be 5% higher without four-phonon scattering, and unchanged in the relaxation-time approximation.", "Our own correction for the longest sound waves, which phono3py's mesh samples poorly, gives 17% of the conductivity.", "The grains' walls are taken to scatter every phonon. The conductivity in grains includes 0.49 W/(m K) of tunnelling, which was calculated again with the walls' scattering added to the modes' widths. The values by axis within one grain include tunnelling.", "Tunnelling isn't calculated again for the mean values without four-phonon scattering and with one isotope of each element, but is held at 0.49 W/(m K).", "By the fitted force constants, the lowest optical mode at Γ is 92 cm⁻¹, with 61% of its kinetic energy on Y, 19% on O (10% on O1) and 17% on Ru; and the lowest mode of the waves that double the cell, at q = (0, 0, 1/2), is 72 cm⁻¹, moving the atoms mostly along a, with 45% of its kinetic energy on Y, 22% on Ru, 21% on O and 12% on Ni. A mode can be low because its atoms are heavy, so these shares needn't show which atom is held most loosely.", "A separate calculation of its harmonic spectrum, by frozen waves, found no imaginary mode at its own wavevectors.", "The remaining notes are on the crystal's structure and ground state.", "The crystal has moments on Ru, which has no U, and in our tests on such compounds the gap in r²SCAN+U was typically a third of HSE06's.", "The ground state leaves out spin–orbit coupling, which is strong on Ru, and can change or remove the moments, and with them the order and any gap."]}, "run_times": {"this_property": ["Drawing of randomly displaced supercells: 2 s on 4 vCPUs (AMD EPYC).", "r²SCAN+U single point, 74 runs (spin-polarised): from 61 s (60 atoms, 36 k-points) to 21 min (100 atoms, 48 k-points) on 16 vCPUs, summing to 6.4 h.", "PBEsol+U single point, 4 runs (20 atoms, spin-polarised): from 8 s (24 k-points, light settings) to 22 s (48 k-points) on 4 vCPUs (Intel Xeon), summing to 58 s.", "PBEsol+U single point (20 atoms, 180 k-points, spin-polarised): 38 s on 16 vCPUs (Intel Xeon).", "PBEsol+U search for the lowest filling of the orbitals, 2 runs (20 atoms, 12 k-points, spin-polarised, light settings): 10 to 77 s each on 4 vCPUs (Intel Xeon).", "PBEsol+U relaxation (20 atoms, 48 k-points, spin-polarised, 6 steps): 42 s on 16 vCPUs (Intel Xeon).", "PBEsol+U single point with band energies, 3 runs (20 atoms, 180 k-points, spin-polarised): from 25 s (bands at 47 k-points) to 39 s (bands at 101 k-points) on 16 vCPUs (Intel Xeon), summing to 91 s.", "PBEsol+U DFPT permittivity and Born charges with their ground state (20 atoms, 96 k-points, further k-points of its own for the field's response, spin-polarised): 2.6 min on 16 vCPUs (Intel Xeon).", "phono3py and FourPhonon, phonon Boltzmann transport with three-phonon scattering and randomly sampled four-phonon processes, after a fit of force constants to given forces (20 atoms, 315 three-phonon q-points): 5.0 min on 16 vCPUs (AMD EPYC).", "Together these used 106 vCPU-hours."]}}